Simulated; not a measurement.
{"formula": "Ba2Sr(BO3)2", "space_group": "C2/m", "property": "band gap", "method": {"name": "HSE06, without phonons or spin–orbit coupling, but for the values that name the coupling", "program": "dft"}, "notes": ["Coordinates of k are in the reciprocal axes of the conventional cell."], "values": {"band_gap_eV": 5.33, "gap_type": "direct", "valence_top_at": "Γ", "conduction_bottom_at": "Γ", "least_direct_gap_eV": 5.33, "band_gap_with_spin_orbit_eV": 5.33}, "structure": {"cell": {"a": 9.827, "b": 5.492, "c": 6.896, "beta": 119.61}, "sites": [["Ba", "4i", 0.2063, 0, 0.683], ["Sr", "2a", 0, 0, 0], ["B", "4i", 0.4485, 0, 0.2555], ["O", "4i", 0.2882, 0, 0.1666], ["O", "8j", 0.0303, 0.2825, 0.2946]], "relaxed_in": "r²SCAN", "starting_structure": "a calculated one, made by putting other elements into a structure from the Materials Project or the Crystallography Open Database and relaxing it with the learned potential PET-OMat"}, "ground_state": {"method": "r²SCAN", "program": "dft", "energy_above_hull_meV_per_atom": 0, "band_gap_eV": 4.24, "magnetic_order": "none"}, "notes_on_the_results": {"notes": ["The valence bands are as high at the zone-boundary point k = (0, 0, 0.5), to within 0.01 eV.", "Spin–orbit coupling doesn't change the gap in r²SCAN on this structure, and so is taken not to change HSE06's."], "on_the_method": {"known_error": "In our tests on crystals other than halides to which it gave 4 to 6 eV, HSE06 missed 14 measured band gaps by 0.4 eV on average, nearly always too narrow, and 28 edges of absorption by as much, either way."}}, "run_times": {"this_property": ["HSE06 single point with band energies (11 atoms, 36 k-points, bands at 3 k-points): 12 s on 16 vCPUs (AMD EPYC).", "r²SCAN+SOC single point with band energies (11 atoms, 60 k-points, with a search for the band edges over many further k-points): 10 s on 16 vCPUs (AMD EPYC).", "Together these used 5.9 vCPU-minutes.", "Of these, the runs added for a study of the band edges with spin–orbit coupling (methods run: r²SCAN+SOC) used 2.7 vCPU-minutes.", "A calculation may also rest on runs that weren't added for it."]}}